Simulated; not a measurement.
{"formula": "SrSe", "space_group": "Fm-3m", "property": "electronic permittivity and Born charges", "method": {"name": "HSE06 perturbation theory, with the ions held, on the structure from r²SCAN+rVV10", "program": "dft", "known_error": "In our tests of HSE06 on 19 crystals without moments, the electronic permittivity was typically 2% from the measured one, and at worst 35% too low."}, "notes": ["The indices and the reflectance, at normal incidence, hold well below the gap and above the vibrations, and the polarisability is by Clausius and Mossotti's relation.", "The structure's stability wasn't tested in HSE06.", "The remaining notes are on the crystal's structure and ground state.", "The gap in r²SCAN+rVV10 is typically 20 to 30% too narrow, by our tests."], "structure": {"cell": {"a": 6.242}, "sites": [["Sr", "4a", 0, 0, 0], ["Se", "4b", 0.5, 0.5, 0.5]], "relaxed_in": "r²SCAN+rVV10", "starting_structure": "a measured one from the Crystallography Open Database"}, "values": {"electronic_permittivity": 4.67, "refractive_index": 2.16, "principal_refractive_indices": [2.16, 2.16, 2.16], "birefringence": 0.0, "reflectance_below_the_gap": 0.135, "electronic_polarisability_Å3_per_formula_unit": 7.99, "electronic_permittivity_tensor": [[4.67, 0, 0], [0, 4.67, 0], [0, 0, 4.67]], "born_charges_e": [{"site": "Sr", "mean": 2.34}, {"site": "Se", "mean": -2.34}]}, "measured": ["Measured: electronic permittivity 4.33 (rock salt (B1)).", "Measured: electronic permittivity 4.24.", "Measured: refractive index 2.22 (at 589 nm).", "Measured: refractive index 2.252 (at 540 nm)."], "ground_state": {"method": "r²SCAN+rVV10", "program": "dft", "energy_above_hull_meV_per_atom": 0, "magnetic_order": "none"}, "run_times": {"this_property": ["HSE06 single point (2 atoms, 4×4×4 k-mesh): 7 s on 16 vCPUs (Intel Xeon).", "HSE06 DFPT permittivity and Born charges with their ground state (2 atoms, 4×4×4 k-mesh, 4×4×4 k-mesh for the field's response in a reduced basis, 3×3×3 k-mesh for the exact exchange in that response): 58 s on 16 vCPUs (Intel Xeon).", "Together these used 17 vCPU-minutes."]}}